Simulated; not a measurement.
{"formula": "Ag4PbP10", "space_group": "R3m", "property": "band gap", "method": {"name": "HSE06, without phonons or spin–orbit coupling, but for the values that name the coupling", "program": "dft", "known_error": "In our tests on 80 compounds of Cu or Ag, HSE06 missed the measured gap by 0.35 eV on average, and was usually too narrow."}, "notes": ["The change that spin–orbit coupling makes to the gap is from HSE06 made self-consistent with it.", "Coordinates of k are in the reciprocal axes of the conventional cell."], "structure": {"cell": {"a": 7.629, "c": 18.952}, "sites": [["Ag", "3a", 0, 0, 0], ["Ag", "9b", 0.1618, 0.8382, 0.2113], ["Pb", "3a", 0, 0, 0.4273], ["P", "3a", 0, 0, 0.8679], ["P", "9b", 0.1548, 0.8452, 0.8287], ["P", "9b", 0.1568, 0.8432, 0.7134], ["P", "9b", 0.1779, 0.8221, 0.34]], "relaxed_in": "r²SCAN", "starting_structure": "a calculated one, made by putting other elements into a structure from the Materials Project or the Crystallography Open Database and relaxing it with the learned potential PET-OMat"}, "values": {"band_gap_eV": 0.78, "gap_type": "indirect", "valence_top_at": "Γ", "conduction_bottom_at": "zone-boundary point k = (0, 0, 1.5)", "least_direct_gap_eV": 1.37, "least_direct_gap_at": "zone-boundary point k = (0, 0, 1.5)", "band_gap_with_spin_orbit_eV": 0.7, "least_direct_gap_with_spin_orbit_eV": 1.29}, "ground_state": {"method": "r²SCAN", "program": "dft", "energy_above_hull_meV_per_atom": 0, "band_gap_eV": 0.42, "band_gap_with_spin_orbit_eV": 0.35, "magnetic_order": "none"}, "run_times": {"this_property": ["HSE06 single point with band energies, 2 runs (15 atoms, bands at 1 k-point): 8 s (16 k-points) and 67 s (4×4×4 k-mesh) on 16 vCPUs.", "HSE06+SOC single point with band energies (15 atoms, 16 k-points, bands at 1 k-point): 52 s on 16 vCPUs (AMD EPYC).", "Together these used 34 vCPU-minutes."]}}